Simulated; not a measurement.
{"formula": "Sr2SmSbO6", "space_group": "P2_1/c", "property": "point defect", "of": {"defect": "Li on Sr's site"}, "method": {"name": "HSE06 supercell at one k-point, with the atoms held where r²SCAN left them after a search in PBEsol, and corrected for its size", "program": "VASP 6.6.1, with our DFT code for the band gap and the permittivities, and pydefect 0.10.1 for the correction", "known_error": "Only two deep acceptors' levels were checked, which were 0.06 and 0.13 eV deeper than measured; it binds localised holes less deeply than our study in r²SCAN, by up to 2 eV in the widest gaps."}, "notes": ["Charges from +1 to −1 were calculated, in a supercell of 80 atoms whose images lie 11.7 Å apart. There, at one mean-value k-point, away from Γ, VASP relaxed nine defect structures with PBEsol, and then, with r²SCAN, the best at each charge that the defect held. A relaxation stops, often at its first step in the second functional, once it is predicted to gain under 4 meV more in the first or 8 meV in the second, and that gain is counted. One that runs out of steps may have up to 50 meV left. The size correction (after Kumagai and Oba) uses a static permittivity of 15.8 to 18.6 by axis.", "This Li has no valence electron left to give once the defect's charge is −1, so at +1 the further holes are on the host's atoms. Only the nearest neighbours are listed, so longer bonds may be left out.", "The remaining notes are on the crystal's structure and ground state.", "Sm is calculated as trivalent, with its 4f electrons held in the core, so their moment and levels are left out. Its PAW file is pslibrary's, regenerated with an added f projector that was set by agreement with VASP.", "Sm's empty 4f level may really lie below the conduction band, and narrow the gap.", "The gap in r²SCAN is usually too narrow, unless a real 4f level lies inside it.", "The ground state's values with spin–orbit coupling are our DFT code's without it, plus the changes that VASP finds in r²SCAN, since our DFT code can't add it with our PAW files that hold 4f electrons in the core."], "caution": "Some of these results are doubtful; see the notes after them.", "structure": {"cell": {"a": 5.859, "b": 5.948, "c": 10.159, "beta": 124.89}, "sites": [["Sr", "4e", 0.2602, 0.0388, 0.7503], ["Sm", "2a", 0, 0, 0], ["Sb", "2d", 0.5, 0, 0.5], ["O", "4e", 0.1845, 0.0268, 0.2691], ["O", "4e", 0.2714, 0.6933, 0.0429], ["O", "4e", 0.3582, 0.2276, 0.0473]], "relaxed_in": "r²SCAN", "starting_structure": "a calculated one from the Materials Project"}, "values": {"host_band_gap_eV": 5.63, "stable_charges": [1, -1], "further_charges_may_be_stable": true, "transition_levels": [{"charges": "+1/-1", "above_valence_band_eV": 0.7, "below_conduction_band_eV": 4.93}]}, "ground_state": {"method": "r²SCAN", "program": "our DFT code", "energy_above_hull_meV_per_atom": 0, "magnetic_order_without_4f_moments": "none"}, "notes_on_the_results": {"notes": ["VASP then ran HSE06 on three of the defect's structures and on the perfect cell, with the atoms held. Those are the states that were stable in r²SCAN or might become so, and the hybrid hasn't tested any other charge. The valence-band top is the perfect cell's highest level, moved by r²SCAN's step from its k-point to the true top, and the gap of 5.6 eV is HSE06's by our DFT code. These values leave out spin–orbit coupling, which hardly changes the ground state's gap. The 4f electrons of Sm are held in the core, so any band edge, level or trapping that they would bring is left out.", "As the Fermi level rises through the gap, the defect's charge goes from +1 to −1. (+1/−1) lies 0.70 eV above the valence-band top and 4.93 eV below the conduction-band bottom. It takes more than one electron at once, but there the charge 0 lies 0.01 eV higher, so near that a negative U isn't shown.", "Counting from the valence-band top, the study from r²SCAN's energies, in the same gap, has (+1/0) unsettled at 0.13 eV; (0/−1) at 1.09 eV. That study's energy at a charge of 0 isn't plain r²SCAN's, whose self-interaction tends to spread a carrier. The trapped hole's energy is taken from its orbital, as calculated in the same structure without that carrier.", "At a charge of −1, it has 4 O at 2.08 to 2.37 Å, where Sr had 8 O at 2.53 to 2.97 Å (of which 5 O are now 3.48 to 3.78 Å away), and lies 1.0 Å off the site. At a charge of +1, it has 4 O at 2.01 to 2.84 Å, where Sr had 8 O at 2.53 to 2.97 Å (of which 4 O are now 3.38 to 3.79 Å away), and lies 0.9 Å off the site, and 2 O atoms have moved 0.8 Å towards the defect's site, and two O have formed a bond of 1.54 Å.", "With self-interaction taken out, the study in r²SCAN traps a hole 1.09 eV from the valence-band top, at a charge of 0. Methods can differ by half an eV or more on such a carrier, even on one structure.", "HSE06 often makes so wide a gap too narrow, by a few tenths of an eV or, in the widest, by over 2 eV, so levels may lie further from one edge or both than is given, and one just inside the true gap may be missed.", "The remaining notes are on the crystal's structure and ground state.", "Learned potentials relaxed some other structures of this formula and put them higher, and DFT didn't calculate them, so one may still be lower."]}, "run_times": {"this_property": ["Our DFT code, r²SCAN single point (20 atoms, 36 k-points): 9 s on 4 vCPUs (Intel Xeon).", "Our DFT code, HSE06 single point with band energies (20 atoms, 24 k-points, bands at 3 k-points): 2.2 min on 16 vCPUs (Intel Xeon).", "Our DFT code, r²SCAN single point with band energies (20 atoms, 64 k-points, bands at 4 k-points): 31 s on 4 vCPUs (Intel Xeon).", "Our DFT code, r²SCAN DFPT Γ-point phonons, permittivity and Born charges with their ground state (20 atoms, 36 k-points, 144-point k-mesh for the field's response in a reduced basis): 7.5 min on 16 vCPUs (AMD EPYC).", "pydefect, finite-size charge corrections, 19 runs: 1 to 4 s each on 4 vCPUs (AMD EPYC), summing to 42 s.", "Its runs, timed or not, include those on the perfect crystal, and the semilocal search for the defect's structures."]}}